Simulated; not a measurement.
{"series": "A molecule breaks one of a surface atom's bonds (the etchant: HBr; the proton's relay: none; the atom's end groups: (NH₂); the atom's bonds to the solid: 3; the kind of bond: one to the solid)", "what_changes": "the surface and its site, and where an atom has unlike bonds the one that breaks", "about": "These values are gathered from the members' own records, and the series may have further members that aren't given here. A pair of members is compared in the methods that have both. The methods disagree on it if two put it in opposite orders, each by more than any stated margin, and it's otherwise too close to tell if one is within that margin. Signs are counted likewise. A percentage is null where the mean size is within the margin. Agreement between methods doesn't show that they're right.", "quantities": [{"quantity": "the adsorption energy, in eV", "methods_and_checks": ["Plane-wave PAW DFT on slabs in VASP 6.6.1, with no zero-point terms. A learned potential proposed the structures, r²SCAN+rVV10 converged them, and any other method is a single point on those. Where 17 saddles from the same search were set against experiments, mostly for small molecules on silicon and metals, r²SCAN+rVV10's energy from the gas was off by 0.38 eV on average (70% of their mean size), and too low in 16. Against seven measured activation energies of eliminations from silanes, halodisilanes and germanes in the gas, r²SCAN+rVV10 with zero-point terms was off by 0.18 eV on average (8%), and missed our mark on the changes between like reactions (0.28 eV off, or about 100% of their mean size). On those molecules ωB97M-V (7%) and CCSD(T) (5%) met our marks. The highest step of one atom's removal didn't predict the measured activation energies of eight whole etches of Si and SiO₂, and missed our mark. Three of those, all by halogens or their atoms, had a stage for which no path to a stable product was found, and the other five were off by 0.8 eV on average (about 80%). These checks, and any counts of repeated searches, are from calculations in our DFT code, another code. The quickest 26 of 28 steps that were searched afresh in both codes had the same sort of outcome, though in one a search found only a part of the path. Their r²SCAN+rVV10 barriers and other energies differed by a mean 0.018 eV (under 2%), and by at most 0.05 eV but for two reaction energies (0.13 and 0.28 eV), whose searches probably found different products. The other 2 weren't compared. RPBE has no dispersion term, so can put a state that dispersion binds, as it does a large adsorbed molecule, far too high. The methods' agreement is therefore also counted without it. A value “on a cluster” is a hybrid's on the slab, corrected to the named method on a cluster that is cut from it, and so isn't independent of that hybrid's."], "members": [{"member": "Si(100)-(2×1), with one NH₂ and one H on each dimer, and every NH₂ on the same side of the row; site 1; (*Si)₂(*SiH)Si(NH₂); bond to *Si (a back bond)", "note": "Its own record lists a doubt. In its adsorbed complex a proton is shared or has passed to a base.", "r²SCAN+rVV10": -1.08, "HSE06-D3(BJ)": -1.13, "rev-vdW-DF2": -1.06, "RPBE": -0.5, "ωB97M-V on a cluster": -1.02}, {"member": "Si(100)-(2×1), with one NH₂ and one H on each dimer, and every NH₂ on the same side of the row; site 1; (*Si)₂(*SiH)Si(NH₂); bond to *SiH (a dimer bond)", "note": "Its own record lists a doubt. In its adsorbed complex a proton is shared or has passed to a base.", "r²SCAN+rVV10": -1.07, "HSE06-D3(BJ)": -1.13, "rev-vdW-DF2": -1.06, "RPBE": -0.5, "ωB97M-V on a cluster": -1.02}], "agreement": {"margin": 0.03, "all methods but RPBE and ωB97M-V on a cluster": {"on_each_member's_sign": {"agree": 2, "disagree": 0}, "on_each_pair's_order": {"agree": 0, "disagree": 0, "too_close_to_tell": 1}}, "all methods": {"on_each_member's_sign": {"agree": 2, "disagree": 0}, "on_each_pair's_order": {"agree": 0, "disagree": 0, "too_close_to_tell": 1}}, "HSE06-D3(BJ) against r²SCAN+rVV10": {"on_each_member's_sign": {"agree": 2, "disagree": 0}, "on_each_pair's_order": {"agree": 0, "disagree": 0, "too_close_to_tell": 1}, "mean_difference": -0.055, "mean_absolute_difference_as_percent_of_the_mean_size": 5.1, "mean_absolute_difference_in_changes_between_members_as_percent_of_their_mean_size": null}, "rev-vdW-DF2 against r²SCAN+rVV10": {"on_each_member's_sign": {"agree": 2, "disagree": 0}, "on_each_pair's_order": {"agree": 0, "disagree": 0, "too_close_to_tell": 1}, "mean_difference": 0.015, "mean_absolute_difference_as_percent_of_the_mean_size": 1.4, "mean_absolute_difference_in_changes_between_members_as_percent_of_their_mean_size": null}, "RPBE against r²SCAN+rVV10": {"on_each_member's_sign": {"agree": 2, "disagree": 0}, "on_each_pair's_order": {"agree": 0, "disagree": 0, "too_close_to_tell": 1}, "mean_difference": 0.575, "mean_absolute_difference_as_percent_of_the_mean_size": 53.5, "mean_absolute_difference_in_changes_between_members_as_percent_of_their_mean_size": null}, "ωB97M-V on a cluster against r²SCAN+rVV10": {"on_each_member's_sign": {"agree": 2, "disagree": 0}, "on_each_pair's_order": {"agree": 0, "disagree": 0, "too_close_to_tell": 1}, "mean_difference": 0.055, "mean_absolute_difference_as_percent_of_the_mean_size": 5.1, "mean_absolute_difference_in_changes_between_members_as_percent_of_their_mean_size": null}}}]}